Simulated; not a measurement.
{"formula": "Na4RhPu3S8", "space_group": "R-3m", "property": "band gap", "method": {"name": "HSE06, without phonons or spin–orbit coupling", "program": "dft", "known_error": "We have no test on such magnets, and in our tests on four magnetic dioxides of actinides HSE06 missed the measured gap by 0.3 eV on average."}, "notes": ["Whether the gap is direct is left open, since the calculated cell is nearly 4 copies of a smaller one, whose bands it folds together.", "HSE06 with spin–orbit coupling isn't set up here for magnets.", "Spin–orbit coupling, which is left out, splits a partly filled f shell, and may change this gap markedly.", "The remaining notes are on the crystal's structure and ground state.", "A partly filled 5f shell has several states in r²SCAN, and a calculation can end in one that is up to 0.1 eV per atom above the lowest, with another gap and another ranking of the magnetic orders.", "r²SCAN puts the filled 5f levels of plutonium too high and the empty ones too low, so the real gap may be much wider than r²SCAN's.", "The ground state's two gaps alone don't show whether spin–orbit coupling has inverted the bands.", "r²SCAN can choose the wrong magnetic order, or give one to a crystal that really has none."], "caution": "Some of these results are doubtful; see the notes after them.", "structure": {"cell": {"a": 7.859, "c": 19.865}, "sites": [["Na", "3a", 0, 0, 0], ["Na", "9e", 0.5, 0, 0], ["Rh", "3b", 0, 0, 0.5], ["Pu", "9d", 0.5, 0, 0.5], ["S", "6c", 0, 0, 0.2456], ["S", "18h", 0.1521, 0.8479, 0.5727]], "relaxed_in": "r²SCAN", "starting_structure": "a calculated one from the Alexandria database"}, "values": {"band_gap_eV": 1.24, "gap_type": null, "least_direct_gap_eV": null, "band_gap_with_spin_orbit_eV": null}, "ground_state": {"method": "r²SCAN", "program": "dft", "energy_above_hull_meV_per_atom": 72, "band_gap_eV": 0.19, "band_gap_with_spin_orbit_eV": 0.09, "magnetic_order": "ferromagnetic", "kind_of_order_is_decided_in_this_method": false}, "notes_on_the_results": {"notes": ["HSE06 can hold up moments and open a false gap in a compound of a 4d or 5d metal that is really a metal, as many ruthenates and molybdates are.", "The remaining notes are on the crystal's structure and ground state.", "The ground state's moments on plutonium are the spins alone, without the orbital moments that spin–orbit coupling brings. The real moments on plutonium, and their order, may be quite different, or they may vanish.", "The magnetic order is undecided, since the lowest states are too close to rank with confidence.", "The gap depends on the order: in r²SCAN and on the same k-points, another state, with opposed spins and no net moment, has a gap that is 0.06 eV wider."]}, "run_times": {"this_property": ["HSE06 single point with band energies, 2 runs (16 atoms, 3×3×3 k-mesh, bands at 3 k-points, spin-polarised): 2.9 to 3.8 min each on 16 vCPUs.", "PBEsol+U single point, 2 runs (16 atoms, 2×2×2 k-mesh, spin-polarised): 15 to 35 s each on 4 vCPUs (Intel Xeon).", "PBEsol+U search for the lowest filling of the orbitals (16 atoms, 2×2×2 k-mesh, spin-polarised, light settings): 1.9 min on 4 vCPUs (Intel Xeon).", "Together these used 2.0 vCPU-hours."]}}